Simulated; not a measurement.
{"formula": "MnSiB", "space_group": "P2_1/m", "property": "electric field gradients and quadrupole couplings", "method": {"name": "r²SCAN", "program": "dft", "known_error": "In our tests on 74 crystals, none a known magnet or with a U, 83 quadrupole couplings lay typically 10% from the measured ones, but small ones can be far off, and in four salts with nearly degenerate d orbitals Fe's Mössbauer splittings were mostly 1.6 to 3 times too large."}, "notes": ["The gradients are for atoms at rest. Vzz is the tensor's principal value of largest size. A coupling is the size of eQVzz/h, for the isotope's tabulated quadrupole moment Q (Stone, IAEA, INDC(NDS)-0833, 2021).", "The gradients are those of the magnetic state, whose order, uneven filling of the orbitals or slight distortion can give a site a gradient or an asymmetry that the structure's symmetry forbids. Where it makes a site's atoms differ, the largest is given. An NQR line leaves out the hyperfine field of that order, which would split it."], "caution": "Some of these results are doubtful; see the notes after them.", "structure": {"cell": {"a": 4.028, "b": 2.861, "c": 5.205, "beta": 100.77}, "sites": [["Mn", "2e", 0.1711, 0.25, 0.1847], ["Si", "2e", 0.7382, 0.25, 0.4508], ["B", "2e", 0.6345, 0.25, 0.0437]], "relaxed_in": "r²SCAN", "starting_structure": "a calculated one from the Alexandria database"}, "values": {"sites": {"Mn": {"Vzz_1e21_V_per_m2": -7.07, "asymmetry": 0.88, "isotope": "55Mn", "quadrupole_coupling_size_MHz": 56.4, "highest_NQR_line_MHz": 15.2}, "Si": {"Vzz_1e21_V_per_m2": -5.38, "asymmetry": 0.76}, "B": {"Vzz_1e21_V_per_m2": -0.9, "asymmetry": 0.63, "Vzz_axis": "at 60° to its shortest bond (to B)", "isotope": "11B", "quadrupole_coupling_size_MHz": 0.88, "highest_NQR_line_MHz": 0.468}}}, "ground_state": {"method": "r²SCAN", "program": "dft", "energy_above_hull_meV_per_atom": 93, "magnetic_order": "antiferromagnetic", "kind_of_order_is_decided_in_this_method": false}, "notes_on_the_results": {"notes": ["By Löwdin's projections, B's p orbital along the axis of Vzz holds 1.02 electrons, and the two across it 0.83 each on average. These counts move charge from anions to cations, so they compare only between sites with like neighbours, and to about 0.03 electron. In our tests an imbalance of under 0.2 electron followed the gradient poorly.", "At Mn and Si, a coarser mesh of k-points may change the gradient by up to a quarter, or by 0.04 × 10²¹ V/m² where it is small.", "Where the asymmetry is near 1, Vzz's sign and axis say little.", "The remaining notes are on the crystal's structure and ground state.", "The magnetic order is undecided, since the lowest states are too close to rank with confidence. DFT often gives a metal weak moments that the real one lacks, so this one's may not be real."]}, "run_times": {"this_property": ["r²SCAN single point with electric field gradients, 2 runs (6 atoms, spin-polarised): 46 s (3,120 k-points) and 2.0 min (6,400 k-points) on 16 vCPUs (AMD EPYC).", "r²SCAN single point (6 atoms, 1,440 k-points, spin-polarised): 41 s on 16 vCPUs (AMD EPYC).", "Together these used 55 vCPU-minutes."]}}